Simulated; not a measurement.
{"formula": "Y2Hf3Zn2", "space_group": "R3m", "property": "optical response and colour of a metal", "method": {"name": "r²SCAN", "program": "dft", "known_error": "In our tests on 21 metals, its reflectance near 633 nm missed the measured one by 4 percentage points in the median, but by 19 to 28 in copper, TiN and AuAl₂, and in an earlier test by 38 in VN."}, "notes": ["The spectrum is that of independent particles, without local fields or spin–orbit coupling. The free electrons' damping isn't calculated, but taken as 0.1 eV. The transitions between bands are smeared by 0.1 eV, and their lifetimes, which would smooth peaks and dips, are left out.", "A reflectance is a flat surface's at normal incidence, and the colour is that of its mirror reflection in daylight. They and ε are means over polarisations. The film is free-standing and has that mean ε, and the sunlight is AM1.5G. The sphere is far smaller than the wavelength, and a value for a range is a mean over photon energy.", "The lowest plasmon is taken as the first energy at which ε₁ rises through zero with an ε₂ under 2, or under 5 if that zero is sharp. The strongest peak of energy loss can lie far higher. Over 8 eV ε₁ often grazes zero, so the plasmon can be many eV wide, and another zero could have counted. Its energy hasn't been tested against measurement."], "structure": {"cell": {"a": 4.958, "c": 22.068}, "sites": [["Y", "3a", 0, 0, 0], ["Y", "3a", 0, 0, 0.4347], ["Hf", "3a", 0, 0, 0.1762], ["Hf", "3a", 0, 0, 0.5779], ["Hf", "3a", 0, 0, 0.8462], ["Zn", "3a", 0, 0, 0.2993], ["Zn", "3a", 0, 0, 0.712]], "relaxed_in": "r²SCAN", "starting_structure": "a calculated one from the Open Quantum Materials Database"}, "values": {"unscreened_plasma_energy_of_free_electrons_eV": 2.0, "least_unscreened_plasma_energy_over_polarisations_eV": 1.62, "polarisation_of_plasmon_and_onset": "across c", "lowest_plasmon_eV": 14.6, "interband_onset_eV": null, "reflectance_percent": {"450 nm": 54, "550 nm": 54, "633 nm": 55, "650 nm": 56}, "permittivity_at_633_nm": {"ε1": 1.2, "ε2": 23}, "interband_ε2": {"0.5 eV": 63, "0.75 eV": 49, "1 eV": 37, "1.25 eV": 29, "1.5 eV": 24, "2 eV": 22, "3 eV": 17, "5 eV": 6.8}, "colour_CIELAB": {"L*": 78, "a*": 1, "b*": -1, "C*": 1}, "sunlight_absorbed_by_an_opaque_piece_percent": 43, "daylight_through_a_10_nm_film_percent": 21, "width_of_hyperbolic_range_eV": 0.0, "absorption_of_a_small_sphere_in_water_um2_per_um3": {"400 to 700 nm": 13, "700 to 1350 nm": 4.9}, "mean_interband_ε2_from_800_to_2500_nm": 38}, "ground_state": {"method": "r²SCAN", "program": "dft", "energy_above_hull_meV_per_atom": 91, "magnetic_order": "none"}, "notes_on_the_results": {"notes": ["The free electrons' plasma energy is 2.00 eV (2.2 across c and 1.6 along c). The plasmon is given for light polarised across c, where the crystal conducts best. That polarisation's ε₁ first rises through zero at 0.23 eV, but with an ε₂ of 136 that is too damped to count as a plasmon. The lowest zero that is sharp, or has little loss, is the plasmon at 14.60 eV.", "For light polarised across c, the ε₂ of the transitions between bands is already over 1 at 0.3 eV, the lowest energy that is looked at, so no onset is given. A clear window, in which it stays under 1 just above the plasmon, is looked for only where the plasmon lies under 5 eV.", "The absorption of a small sphere of it in water has no strong, clear peak between 0.5 and 5 eV, but rises to 74 μm² per μm³ by 5 eV. The sphere's plasmon needs ε₁ near −3.5 and a small ε₂.", "From 2.26 eV to 2.90 eV, ε₁ is negative for one polarisation and positive for another, and that is the widest of several such stretches. But to count as hyperbolic it has to be larger in size than ε₂ in both, and no such range is 0.05 eV wide. Within that stretch it comes nearest at 2.67 eV, where ε is −3.3 + 20i across c and 2.8 + 17i along c."]}, "run_times": {"this_property": ["r²SCAN single point with independent-particle optics (7 atoms, 392 k-points, 133 bands, k·p interpolation between the k-points): 1.9 min on 4 vCPUs (Intel Xeon)."]}}